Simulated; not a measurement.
{"formula": "La8In", "space_group": "C2/m", "property": "plasma frequency and Fermi velocity", "method": {"name": "r²SCAN", "program": "The DFT code and BoltzTraP2 26.3.1", "known_error": "In our tests on 28 metals, its plasma frequencies missed the measured ones by 13% in the median and were mostly too high, most of all in the magnets Fe and FeSn, at 1.7 and 2.6 times the measured."}, "notes": ["BoltzTraP2 interpolated the bands from 3757 irreducible k-points. The sums over the Fermi surface are at 300 K, without spin–orbit coupling. The plasma frequency is Drude's, unscreened. All electrons are taken to have one mean free path λ, which isn't calculated. Correlations that make electrons heavier are left out."], "structure": {"cell": {"a": 6.374, "b": 10.94, "c": 9.3, "beta": 103.97}, "sites": [["La", "4g", 0, 0.3366, 0], ["La", "4i", 0.1951, 0, 0.6811], ["La", "8j", 0.2332, 0.3476, 0.6743], ["In", "2a", 0, 0, 0]], "relaxed_in": "r²SCAN", "starting_structure": "a calculated one from the Alexandria database"}, "values": {"plasma_frequency_eV": 2.77, "rms_fermi_velocity_1e5_m_per_s": 2.83, "resistivity_times_mean_free_path_1e-16_ohm_m2": 19.3, "lowest_plasma_frequency_eV": 2.57, "highest_plasma_frequency_eV": 2.89, "resistivity_times_mean_free_path_along_best_axis_1e-16_ohm_m2": 18.0, "resistivity_times_mean_free_path_along_worst_axis_1e-16_ohm_m2": 22.5}, "ground_state": {"method": "r²SCAN", "program": "dft", "energy_above_hull_meV_per_atom": 35, "magnetic_order": "none"}, "notes_on_the_results": {"notes": ["The plasma frequency is 2.89 eV at 8° from a, 2.86 along b and 2.57 at 8° from the normal to the ab plane, with a root mean square of 2.77. On their own k-mesh, these sums have 1.29 states per eV and atom at the Fermi level.", "The resistivity times λ is 18.0 × 10⁻¹⁶ Ω m² at 9° from a, 18.1 along b and 22.5 at 9° from the normal to the ab plane, with a harmonic mean of 19.3."]}, "run_times": {"this_property": ["r²SCAN single point with band energies, 10 runs (9 atoms, 144 k-points): from 10 s (bands at 75 k-points) to 2.0 min (bands at 1,878 k-points) on 16 vCPUs, summing to 8.0 min.", "BoltzTraP2, band interpolation and Boltzmann transport, 4 runs (9 atoms, 9 bands): from 4 s (75 irreducible k-points) to 14 s (1,411 irreducible k-points) on 4 vCPUs (AMD EPYC), summing to 26 s.", "BoltzTraP2, band interpolation and Boltzmann transport (9 atoms, 9 bands, 3,757 irreducible k-points): 50 s on 32 vCPUs (AMD EPYC).", "Together these used 2.6 vCPU-hours."]}}